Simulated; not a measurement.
{"formula": "Gd2Ge2O7", "space_group": "C2/m", "property": "magnetocrystalline anisotropy and orbital moments", "method": {"name": "r²SCAN with spin–orbit coupling, in the projected form, by second variation, and then self-consistently", "program": "dft", "known_error": "On insulators of Gd and Eu in our tests, the results that passed our checks missed the measured anisotropy by up to 0.4 meV for each such atom. r²SCAN has no unique form for spins that can tilt. On 60 random magnets with small cells, in the DFT code but with older PAW data and coarser k-meshes, the spin–orbit part in its multicollinear form, which we trust less, differed from the projected form's by a median of 21%, and had the other sign for 6."}, "notes": ["These values belong to the calculated collinear order, which may well not be the real one, and another order would have others.", "A half-filled f shell has next to no orbital moment, so its own anisotropy is small. In our tests on gadolinium and on compounds of it and of europium, the results that passed our checks missed the measured anisotropy by up to 0.4 meV for each such atom in insulators, in r²SCAN, and by up to 1.8 in metals, in PBEsol.", "The anisotropy is for 0 K, and includes the dipolar energy. We haven't tested the orbital moments against measurements.", "The remaining notes are on the crystal's structure and ground state.", "The gap in r²SCAN is typically 20 to 30% too narrow, by our tests.", "r²SCAN can choose the wrong magnetic order, or give one to a crystal that really has none."], "caution": "The crystal's structure or ground state is in some doubt; see the notes after the results.", "structure": {"cell": {"a": 7.114, "b": 9.245, "c": 4.968, "beta": 101.85}, "sites": [["Gd", "4g", 0, 0.3043, 0], ["Ge", "4i", 0.2268, 0, 0.4124], ["O", "2c", 0, 0, 0.5], ["O", "4i", 0.3937, 0, 0.7232], ["O", "8j", 0.2405, 0.1559, 0.2171]], "relaxed_in": "r²SCAN", "starting_structure": "a calculated one from the Alexandria database"}, "values": {"anisotropy_constant_MJ_per_m3": 0.37, "anisotropy_energy_meV_per_magnetic_atom": 0.19, "easy_axis": "[−0.08 0 1]", "hard_axis": "[1 0 0.44]", "direction_is_clear_of_the_known_error": false, "orbital_moments_μB": {"spins along [−0.08 0 1]": {"Gd": 0.016}, "spins along b": {"Gd": 0.015}}}, "ground_state": {"method": "r²SCAN", "program": "dft", "energy_above_hull_meV_per_atom": 18, "magnetic_order": "antiferromagnetic"}, "notes_on_the_results": {"notes": ["In the calculated order, spins are opposed in all of the Gd–Gd pairs at 3.62 Å and in all at 3.70 Å. The real crystal's pattern can be another.", "Spin–orbit coupling is added to the collinear state by second variation, and then self-consistently. In r²SCAN the spin moments within atomic spheres are Gd ±6.85 μB. Without spin–orbit coupling, and on a rough k-mesh, the gap is about 4.6 eV. With the coupling, the narrowest in the self-consistent runs is 4.56 eV.", "The easiest direction comes out as [−0.08 0 1]. Spins along b cost 0.186 meV per magnetic atom more, and along [1 0 0.44], the hardest, 0.206. The barrier between the first two is K = 0.373 MJ/m³, to within about 0.002 from the k-points and their smearing. K is less than semilocal functionals can miss by for half-filled f shells, so which direction is easier isn't settled.", "In meV per magnetic atom, the energy along b less that along [−0.08 0 1] is made of +0.105 from spin–orbit coupling in second variation, −0.003 from making it self-consistent and +0.084 from the dipolar fields between the atoms (without a sample's shape). Half the change in each element's spin–orbit energy is Gd +0.098, Ge −0.007, O +0.001. That splits what two elements cause together equally between them, and would add up to the first part if second order were exact.", "Orbital moments are means over a site's atoms, projected on orthogonalised (Löwdin) atomic orbitals, in second variation, and positive where parallel to the atom's spin.", "The dipolar part is summed over the spin density of the run without spin–orbit coupling. It leaves out each atom's field on itself, taking an atom to be all the points that lie nearest to it. With touching spheres as the atoms, it would be +0.086 meV per magnetic atom, in place of +0.084.", "In its projected form, r²SCAN sees the spin density only along the direction that is being tested, so a tilt of the spins away from that direction has no exchange field.", "The finest k-mesh has 600 points, with a smearing of 0.05 eV. The directions are compared by their free energies at that smearing. The PAW data and the cutoff, of 594 eV, are the defaults of the DFT code.", "The remaining notes are on the crystal's structure and ground state.", "The crystal lies 18 meV per atom above another structure of this formula, one from OQMD in space group P4_12_12.", "Another structure of this formula, a measured one (COD 1528084) in space group P1, lies 11 meV per atom below the crystal."]}, "run_times": {"this_property": ["r²SCAN single point (11 atoms, 75 k-points, spin-polarised): 14 s on 16 vCPUs (Intel Xeon).", "NumPy and SciPy, dipolar sum over the spin density: 4 s on 16 vCPUs (Intel Xeon).", "r²SCAN single point with force-theorem magnetic anisotropy, continued from the converged state (11 atoms, 75 k-points, 600-point k-mesh for the non-self-consistent bands, spin-polarised): 1.9 min on 16 vCPUs (Intel Xeon).", "r²SCAN+SOC single point, 4 runs (11 atoms, 600 k-points, non-collinear): 4.1 to 4.7 min each on 16 vCPUs (Intel Xeon), summing to 17 min.", "Together these used 5.1 vCPU-hours."]}}